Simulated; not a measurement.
{"material": "amorphous Hf₆₀Cu₄₀", "nominal_atomic_percent": {"Cu": 40.0, "Hf": 60.0}, "how_its_cells_were_made": "The learned potential PET-MAD-S 1.6 cooled 6 melts of about 100 atoms (starting temperature 2100 to 2500 K) at 16 to 20 K/ps, with its pressure corrected to DFT's, to 45% of their starting temperature, and then to 300 K in a few ps. VASP, in r²SCAN at one k-point, without spin, then relaxed each glass's atoms and volume at 0 K. So fast a quench leaves more disorder than a real glass has, and the composition may really crystallise or unmix.", "cell": "Number 6 of 6. One cell's values scatter about the glass's.", "atoms_in_the_cell": {"Cu": 40, "Hf": 60}, "structure": {"method": "A learned potential's quench, relaxed in r²SCAN by VASP.", "cubic_cell_side_angstrom": 12.154, "positions_angstrom": {"Cu": [[8.31, 6.92, 11.05], [1.46, 6.52, 5.96], [3.24, 6.23, 10.35], [0.85, 11.47, 11.43], [0.77, 10.93, 8.93], [1.04, 5.47, 9.29], [10.37, 6.91, 0.61], [8.36, 10.94, 9.8], [4.32, 8.3, 11.0], [8.55, 2.09, 4.49], [4.4, 2.78, 3.57], [10.0, 3.77, 3.96], [4.59, 10.94, 1.79], [3.71, 4.08, 8.57], [4.3, 0.55, 4.74], [6.71, 7.82, 7.41], [8.65, 2.01, 10.13], [6.26, 0.35, 6.48], [12.15, 6.86, 2.56], [5.26, 0.63, 0.07], [3.6, 0.97, 2.28], [11.18, 9.47, 9.77], [8.54, 6.48, 6.34], [4.96, 4.25, 10.7], [6.49, 5.12, 0.32], [3.2, 11.51, 8.54], [11.9, 4.42, 11.38], [7.1, 8.79, 9.77], [0.76, 9.36, 2.63], [9.79, 2.14, 0.35], [6.72, 2.65, 11.43], [0.0, 8.13, 7.93], [6.36, 7.67, 0.15], [8.94, 0.87, 2.46], [7.75, 4.92, 4.3], [7.03, 7.36, 4.45], [2.74, 1.46, 0.01], [4.27, 10.95, 6.48], [11.63, 0.99, 8.19], [4.24, 1.95, 10.12]], "Hf": [[3.02, 10.27, 4.03], [12.04, 8.45, 5.13], [7.75, 10.28, 2.21], [0.12, 1.91, 12.08], [4.0, 6.03, 0.77], [8.56, 5.34, 8.78], [9.36, 8.21, 8.37], [12.08, 9.16, 0.07], [10.61, 12.07, 10.27], [8.92, 3.8, 6.51], [4.68, 9.26, 8.56], [1.19, 6.45, 0.23], [10.63, 11.5, 1.23], [6.48, 3.11, 8.64], [7.95, 0.32, 12.14], [6.26, 2.73, 5.34], [11.21, 5.82, 7.14], [1.46, 0.0, 6.48], [6.13, 10.35, 4.72], [3.16, 6.58, 7.83], [6.05, 10.15, 11.79], [8.0, 6.59, 1.9], [10.78, 10.79, 7.12], [4.77, 3.06, 0.98], [5.96, 6.42, 9.8], [10.94, 4.55, 1.6], [10.28, 8.76, 2.59], [11.02, 6.65, 10.24], [2.35, 3.9, 11.06], [9.02, 8.9, 5.35], [3.42, 4.44, 5.56], [4.5, 7.92, 5.55], [10.09, 6.28, 4.23], [8.74, 11.77, 4.85], [7.88, 3.36, 2.07], [9.07, 9.35, 11.87], [11.13, 1.82, 5.8], [1.96, 1.97, 4.46], [3.42, 11.23, 11.06], [1.63, 1.29, 9.51], [11.54, 1.88, 2.82], [0.41, 4.56, 4.43], [2.03, 3.86, 1.97], [6.25, 0.69, 2.82], [10.86, 3.31, 9.13], [8.66, 1.05, 7.67], [11.71, 11.3, 4.21], [6.07, 5.4, 6.63], [1.28, 3.37, 7.26], [2.15, 9.35, 6.92], [1.78, 8.56, 9.99], [5.18, 8.32, 2.59], [3.91, 1.71, 7.2], [7.56, 10.39, 7.43], [1.42, 11.84, 1.8], [8.89, 4.43, 11.51], [5.31, 5.29, 3.34], [2.48, 7.09, 3.32], [6.02, 0.14, 9.42], [2.85, 9.01, 0.9]]}}, "density": {"method": "The volume that VASP's r²SCAN gave after the learned potential's quench.", "known_error": "Against 31 measured amorphous metals it was 3% high on average, and its root-mean-square error in a change was 9%.", "g_per_cm3": 12.3}, "resistivity": {"method": "Calculated by the Kubo–Greenwood formula, in r²SCAN without spin, by our plane-wave PAW DFT code, at 500 eV on a shifted 3×3×3 mesh. The formula's delta function is broadened to a half-width of 0.1 eV at 1/e of its height. The conductivity is averaged over the axes. The structure is VASP's relaxed one, with no thermal motion, so the temperature enters only by the Fermi function. Spin–orbit coupling, localisation beyond the cell, and a real sample's impurities, voids and surfaces are left out.", "known_error": "It narrowly missed our bar on 93 measured amorphous metals with under 40% of Mn, Fe and Co. It was about 10% low on average, and the root-mean-square error of the logarithm was 26% (32% among films), against 53% for one constant. By a split made afterwards, the 71 that are based on transition metals give 21% against 28%, with 83% of clearly different pairs in the right order, where our bar is 85%. All ten that measure over 300 µΩ cm came out at 0.4 to 0.7 of that. Only one of the 93 held nitrogen, and none was a boride or phosphide of an early transition metal.", "at_300_k_microohm_cm": 209.0, "at_other_broadenings_microohm_cm": {"0.05 eV": 215.0, "0.2 eV": 198.0, "0.4 eV": 185.0}, "notes_on_the_results": {"cautions": ["The ten checked alloys that were calculated at over 200 µΩ cm came out at 0.5 to 1.4 of their measured values, and mostly too low."]}}, "density_of_states": {"method": "Our sums over the same levels, in r²SCAN without spin, by our plane-wave PAW DFT code, each broadened by exp(−x²/s²) with s = 0.15 eV, and counting both spins.", "known_error": "It wasn't checked against measurements. A measured Sommerfeld coefficient is larger than the bare one, by the electrons' coupling to vibrations and spins.", "at_the_fermi_level_per_ev_and_atom": 0.75}, "run_times": ["r²SCAN ground state and Kubo–Greenwood sums in our DFT code (100 atoms): 667 s on 16 vCPUs (AMD EPYC)."]}